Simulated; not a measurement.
{"formula": "Ag2WO4", "space_group": "Fd-3m", "property": "a U for most anions' p and metals' d shells, and the gap", "method": {"name": "ACBN0, starting from the crystal as relaxed in r²SCAN", "program": "Octopus 16.4; Quantum ESPRESSO 7.5", "run_in": "PBEsol+U by ACBN0", "as_run": ["Octopus calculated a U, less its J, for each shell below, from its own orbitals and occupations by ACBN0, self-consistently in PBEsol, without spin or spin–orbit coupling and with no atom moved."], "by_quantity": ["band gap: PBEsol with ACBN0's U's"], "in_general": "ACBN0 gives most anions' p shells and most metals' filled or filling d shells a U, from their Hartree–Fock energy, self-consistently in PBEsol without spin–orbit coupling. Its orbitals aren't orthogonalised, which can change gaps by 1 eV. A magnet starts from its ground state's order, and its orbitals' states aren't searched. On 67 crystals, four magnetic, our tests missed measured gaps by 0.5 eV on average, and by up to 2.4. Octopus calculates the U's and the bands, and Quantum ESPRESSO checks the gap with the same U's. Our own scripts read the gaps from them."}, "notes": ["Octopus calculated a U, less its J, for each shell below, from its own orbitals and occupations by ACBN0, self-consistently in PBEsol, without spin or spin–orbit coupling and with no atom moved.", "Hubbard U: Ag 4d 4.78, W 5d 0.72 and O 2p 4.43 eV. No other shell gets one. A state counts towards a U by its share on that shell, so the U is smaller, often by half, where the shell's band mixes with another.", "The band edges were sought on the k-mesh, and at the ground state's own edges and nearest valleys."], "structure": {"origin_choice": 2, "cell": {"a": 9.345}, "sites": [["Ag", "16c", 0, 0, 0], ["W", "8b", 0.375, 0.375, 0.375], ["O", "32e", 0.2646, 0.2646, 0.2646]], "relaxed_in": "r²SCAN", "starting_structure": "a calculated one from the Open Quantum Materials Database"}, "values": {"band_gap_by_ACBN0_in_eV": 3.02, "mean_U_of_the_most_electronegative_anion's_p_shell_by_ACBN0_in_eV": 4.4}, "notes_on_the_results": {"notes": ["Band gap: those U's give 3.02 eV (Quantum ESPRESSO, which checks it, gives 3.03 eV). It is direct. In plain PBEsol, on the same structure, the gap is 1.53 eV."]}, "run_times": {"this_calculation": ["Octopus, PBEsol ACBN0 self-consistent DFT+U ground state with a second run without U (14 atoms, 2×2×2 k-mesh, 40×40×40 real-space grid): 26 min on 16 vCPUs (Intel Xeon)."]}}